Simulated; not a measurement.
{"formula": "Na2Te2O5", "space_group": "C2/c", "property": "point defect", "of": {"defect": "Cl on O's site", "site": ["O", "8f", 0.1459, 0.4958, 0.248]}, "method": {"name": "HSE06 supercell at one k-point, with the atoms held where r²SCAN left them after a search in PBEsol, and corrected for its size", "program": "VASP 6.6.1, with our DFT code for the band gap and the permittivities, and pydefect 0.10.1 for the correction"}, "notes": ["A charge more negative than −1 would be unusual for this defect, and isn't counted. Its last electrons may be trapped on the host's atoms beside it.", "Only the nearest neighbours are listed, so longer bonds may be left out.", "The remaining notes are on the crystal's structure and ground state.", "The gap in r²SCAN is typically 20 to 30% too narrow, by our tests."], "caution": "Some of these results are doubtful; see the notes after them.", "values": {"host_band_gap_eV": 4.09, "stable_charges": [1, -1], "further_charges_may_be_stable": true, "transition_levels": [{"charges": "+1/-1", "above_valence_band_eV": 3.01, "below_conduction_band_eV": 1.08}]}, "structure": {"cell": {"a": 23.513, "b": 4.894, "c": 9.741, "beta": 102.63}, "sites": [["Na", "8f", 0.0511, 0.0174, 0.4111], ["Na", "8f", 0.1709, 0.0068, 0.706], ["Te", "8f", 0.06, 0.4954, 0.1779], ["Te", "8f", 0.1896, 0.4114, 0.4537], ["O", "8f", 0.046, 0.47, 0.861], ["O", "8f", 0.0523, 0.1194, 0.1549], ["O", "8f", 0.1459, 0.4958, 0.248], ["O", "8f", 0.1475, 0.0989, 0.4621], ["O", "8f", 0.2469, 0.252, 0.3654]], "relaxed_in": "r²SCAN", "starting_structure": "a measured one from the Crystallography Open Database"}, "ground_state": {"method": "r²SCAN", "program": "our DFT code", "energy_above_hull_meV_per_atom": 0, "magnetic_order": "none"}, "notes_on_the_results": {"notes": ["Charges from +1 to −3 were calculated, in a supercell of 72 atoms whose images lie 9.8 Å apart. There, at one mean-value k-point, away from Γ, VASP relaxed 22 defect structures with PBEsol, and then, with r²SCAN, the best at each charge that the defect held. A relaxation stops, often at its first step in the second functional, once it is predicted to gain under 4 meV more in the first or 8 meV in the second, and that gain is counted. One that runs out of steps may have up to 50 meV left. The size correction (after Kumagai and Oba) uses a static permittivity of 6 to 40 by axis. Of three sites it is on the one that is lowest at a charge of +1, by 0.22 and 0.31 eV in PBEsol. Its other charges were started only there, and on another site its levels may differ. Of the five sites that O has, only three were calculated.", "VASP then ran HSE06 on six of the defect's structures and on the perfect cell, with the atoms held. Those are the states that were stable in r²SCAN or might become so, and the hybrid hasn't tested any other charge. The valence-band top is the perfect cell's highest level, moved by r²SCAN's step from its k-point to the true top, and the gap of 4.1 eV is HSE06's by our DFT code. These values leave out spin–orbit coupling, which narrows the ground state's gap by 0.04 eV.", "The study in r²SCAN has these doubts. At a charge of 0 the electron is loosely trapped. In our tests such ones came out up to 1.1 eV deeper than in HSE06, so that charge's energy and levels aren't settled. At a charge of −3, but for the move of the conduction-band bottom to HSE06's, electrons are bound hardly more deeply than in the perfect crystal, if at all, and may lie on the host. So that charge isn't counted. That charge may be the lowest in mid-gap, so the energy there isn't settled. Whether a charge more negative than −1 is stable isn't known, since that turns on an energy that this method can't give. The hybrid ran only on its structures, so a level beside a charge of −3 isn't settled here either.", "As the Fermi level rises through the gap, the defect's charge seems to go from +1 to −1, then −3. (+1/−1) lies 3.01 eV above the valence-band top and 1.08 eV below the conduction-band bottom. It takes more than one electron at once (negative U), and there the charge 0 lies 0.33 eV higher. (−1/−3) isn't settled, and came out 3.24 eV above the valence-band top and 0.85 eV below the conduction-band bottom. It takes more than one electron at once (negative U), and there the charge −2 lies 0.38 eV higher.", "Counting from the valence-band top, the study from r²SCAN's energies, in the same gap, has (+1/0) at 2.80 eV; (0/−1) unsettled at 3.09 eV; (−1/−3) at 3.11 eV. That study's energy at a charge of 0 isn't plain r²SCAN's, whose self-interaction tends to spread a carrier. The trapped electron's energy is taken from its orbital, as calculated in the same structure without that carrier. Not all of that study's levels are settled.", "At a charge of +1, it has 3 Te at 2.64 to 3.07 Å, 2 Na at 2.70 to 2.82 Å and 5 O at 2.91 to 3.22 Å, where O had 2 Te at 1.99 to 2.08 Å, 2 Na at 2.57 Å and 4 O at 2.68 to 2.86 Å, and lies 0.3 Å off the site. At a charge of −1, it has 2 Na at 2.72 Å, 3 Te at 2.75 to 2.97 Å and 5 O at 2.85 to 3.27 Å, where O had 2 Te at 1.99 to 2.08 Å, 2 Na at 2.57 Å and 4 O at 2.68 to 3.43 Å, and lies 0.6 Å off the site, and one O atom has moved 1.1 Å away from the defect's site. At a charge of −3, it has 3 Na at 2.62 to 3.13 Å, 2 Te at 2.66 to 2.72 Å and 4 O at 2.95 to 3.08 Å, where O had 2 Te at 1.99 to 2.08 Å, 2 Na at 2.57 Å and 1 O at 2.86 Å (of which 1 Te is now 3.29 Å away), and lies 1.5 Å off the site, and 2 Te atoms have moved 0.6 to 0.8 Å off their sites.", "With self-interaction taken out, the study in r²SCAN traps an electron 1.29 eV from the conduction-band bottom, at a charge of 0. Methods can differ by half an eV or more on such a carrier, even on one structure.", "At a charge of −3 at least one starting structure didn't settle, or rearranged the whole cell, and is left out.", "HSE06 often makes so wide a gap too narrow, by a few tenths of an eV or, in the widest, by over 2 eV, so levels may lie further from one edge or both than is given, and one just inside the true gap may be missed."], "on_the_method": {"known_error": "Twenty donors' levels were 0.13 eV from measured ones on average, but the eight deeper than 0.1 eV were 0.3 off and the worst 1.2."}}, "run_times": {"this_property": ["Our DFT code, r²SCAN single point (36 atoms, 25 k-points): 34 s on 4 vCPUs (Intel Xeon Platinum 8259CL).", "Our DFT code, HSE06 single point with band energies (36 atoms, 10 k-points, bands at 4 k-points): 4.7 min on 16 vCPUs (Intel Xeon).", "Our DFT code, r²SCAN single point with band energies (36 atoms, 36 k-points, bands at 4 k-points): 36 s on 4 vCPUs (Intel Xeon 6975P-C).", "Our DFT code, r²SCAN DFPT Γ-point phonons, permittivity and Born charges with their ground state (36 atoms, 25 k-points, further k-points of its own for the field's response): 8 s on one H100 GPU.", "pydefect, finite-size charge corrections, 30 runs: 2 to 5 s each on 4 vCPUs, summing to 94 s.", "Its runs, timed or not, include those on the perfect crystal, and the semilocal search for the defect's structures."]}}